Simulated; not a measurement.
{"formula": "Sr6Ca2La", "space_group": "P-1", "property": "Bader charges", "method": {"name": "r²SCAN, with Bader's analysis of the density", "program": "our DFT code", "known_error": "In our tests on over 100 crystals, our DFT code's and VASP's mean charges of an element differed by 0.01 e in the median, and by about 0.3 e at most, in perchlorates, where our DFT code's match a calculation with all the electrons."}, "notes": ["Sites are numbered by element in the order of the structure's list, and are given only where an element's atoms differ by 0.05 e or more.", "A Bader charge is not an oxidation state: in a salt it's usually smaller, and in an alloy it also counts how the atoms share the space.", "Our own script averages the atoms' charges, and gives any maximum of the density on a bond between two like atoms of a non-metal or metalloid to those atoms.", "Electrons between the atoms, as in an electride, count as an atom's unless the density has a maximum there.", "The remaining notes are on the crystal's structure and ground state.", "r²SCAN can give a metal moments that are too large, or that the real one lacks, and can choose the wrong order."], "values": {"mean_charges_e": {"Sr": 0.53, "Ca": -0.17, "La": -2.61}, "charges_of_unlike_sites_e": {"Sr1": 0.27, "Sr2": 0.56, "Sr3": 0.7, "Sr4": 0.64, "Sr5": 0.47, "Sr6": 0.56, "Ca1": 0.2, "Ca2": -0.53}, "mean_basin_volumes_Å3": {"Sr": 41.1, "Ca": 50.6, "La": 105.0}, "electrons_outside_the_atoms_per_formula_unit": 0.24}, "structure": {"cell": {"a": 7.982, "b": 10.696, "c": 12.49, "alpha": 112.48, "beta": 105.44, "gamma": 97.52}, "sites": [["Sr", "2i", 0.0492, 0.3089, 0.2788], ["Sr", "2i", 0.0646, 0.3062, 0.94], ["Sr", "2i", 0.2704, 0.0273, 0.3935], ["Sr", "2i", 0.2849, 0.0258, 0.0545], ["Sr", "2i", 0.3807, 0.6432, 0.6117], ["Sr", "2i", 0.4011, 0.6414, 0.276], ["Ca", "2i", 0.057, 0.2996, 0.6102], ["Ca", "2i", 0.3909, 0.6394, 0.9471], ["La", "2i", 0.2767, 0.03, 0.7196]], "relaxed_in": "r²SCAN", "starting_structure": "a calculated one from the Alexandria database"}, "ground_state": {"method": "r²SCAN", "program": "our DFT code", "energy_above_hull_meV_per_atom": 37, "magnetic_order": "ferromagnetic", "kind_of_order_is_decided_in_this_method": false}, "notes_on_the_results": {"notes": ["The density has maxima away from the nuclei, whose 0.24 electrons per formula unit belong to no atom.", "The remaining notes are on the crystal's structure and ground state.", "The crystal's relaxation began in space group Fmmm with 9 atoms in the primitive cell, and didn't keep that symmetry."]}, "run_times": {"this_property": ["Our DFT code, r²SCAN single point with Bader charges, with its SCF unconverged (36 atoms, 56 k-points, spin-polarised): 42 min on 16 vCPUs (AMD EPYC).", "Our DFT code, r²SCAN single point with Bader charges (36 atoms, 56 k-points, spin-polarised): 66 min on 32 vCPUs (Intel Xeon).", "Together these used 46 vCPU-hours."]}}